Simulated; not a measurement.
{"formula": "SrCa(SO4)2", "space_group": "P-3m1", "property": "Raman spectrum", "method": {"name": "harmonic modes at Γ, from force constants, Born charges and Raman tensors by perturbation theory in r²SCAN, with Placzek's formula for a powder's areas at 532 nm and 300 K, off resonance", "program": "The DFT code, with our own scripts for the modes, their symmetries and their areas", "known_error": "In our tests on 40 insulators, half of 110 measured Raman lines were met within 1.4%, and nine in ten within 7%; none of those crystals had an imaginary mode at Γ."}, "notes": ["Strongest means of largest area. Widths aren't calculated, and a narrow line may stand taller.", "Only a few kinds of bond are examined in naming a mode's motion, so it may also stretch others.", "The remaining notes are on the crystal's structure and ground state.", "The gap in r²SCAN is typically 20 to 30% too narrow, by our tests."], "caution": "Some of these results are doubtful; see the notes after them.", "values": {"lines_allowed_by_symmetry": 9, "strongest_line_cm-1": null, "strongest_line_percent_of_area": null, "strongest_line_efficiency_1e-9_per_cm_per_sr": null, "total_efficiency_1e-9_per_cm_per_sr": null, "lines": [{"frequency_cm-1": 116, "symmetry": "Eg", "area_percent_of_strongest": null, "kinetic_energy_and_motion": "O 84%, S 16%; shifts SO₄ groups"}, {"frequency_cm-1": 173, "symmetry": "Eg", "area_percent_of_strongest": null, "kinetic_energy_and_motion": "O 86%; turns SO₄ groups"}, {"frequency_cm-1": 191, "symmetry": "A1g", "area_percent_of_strongest": null, "kinetic_energy_and_motion": "O 62%, S 38%; shifts SO₄ groups"}, {"frequency_cm-1": 445, "symmetry": "Eg", "area_percent_of_strongest": null, "kinetic_energy_and_motion": "O 100%; bends SO₄ groups"}, {"frequency_cm-1": 619, "symmetry": "Eg", "area_percent_of_strongest": null, "kinetic_energy_and_motion": "O 73%, S 27%; bends SO₄ groups"}, {"frequency_cm-1": 631, "symmetry": "A1g", "area_percent_of_strongest": null, "kinetic_energy_and_motion": "O 84%, S 16%; bends SO₄ groups"}, {"frequency_cm-1": 1027, "symmetry": "A1g", "area_percent_of_strongest": null, "kinetic_energy_and_motion": "O 100%; stretches S–O symmetrically"}, {"frequency_cm-1": 1101, "symmetry": "Eg", "area_percent_of_strongest": null, "kinetic_energy_and_motion": "O 57%, S 43%; stretches S–O antisymmetrically"}, {"frequency_cm-1": 1202, "symmetry": "A1g", "area_percent_of_strongest": null, "kinetic_energy_and_motion": "O 55%, S 45%; stretches S–O antisymmetrically"}], "optical_modes_by_where_symmetry_allows_them": {"Raman": "4A1g + 5Eg", "infrared": "5A2u + 6Eu", "neither Raman nor infrared": "A1u + A2g"}, "mean_electronic_permittivity": 2.4}, "structure": {"cell": {"a": 5.276, "c": 7.378}, "sites": [["Sr", "1a", 0, 0, 0], ["Ca", "1b", 0, 0, 0.5], ["S", "2d", "1/3", "2/3", 0.2139], ["O", "2d", "1/3", "2/3", 0.0147], ["O", "6i", 0.1807, 0.8193, 0.2812]], "relaxed_in": "r²SCAN", "starting_structure": "a calculated one from the Alexandria database"}, "ground_state": {"method": "r²SCAN", "program": "dft", "energy_above_hull_meV_per_atom": 48, "magnetic_order": "none"}, "notes_on_the_results": {"notes": ["By the unsettled areas, the line of largest area, at 1027 cm⁻¹ and of symmetry A1g, has an efficiency of 69.9 × 10⁻⁹ per cm and steradian, and 44% of the area of all the lines. Together, they have 158 × 10⁻⁹ per cm and steradian.", "No strongest line or area counts as a value, since the structure is unstable as calculated.", "In the vibration at 1027 cm⁻¹, with the largest move of an atom taken as 0.1 Å, the first-order changes of length include +0.09 to +0.11 Å for S–O (1.47 to 1.48 Å long), −0.08 Å for Ca–O (2.31 Å long) and −0.03 to 0.00 Å for Sr–O (2.65 to 3.05 Å long, and changing most at 2.65).", "For the three strongest lines by the unsettled areas, the sites with at least 15% of the kinetic energy are: O2 (72%) and O1 (28%) in the A1g line at 1027 cm⁻¹; O2 (57%) and S (43%) in the Eg line at 1101 cm⁻¹; O2 (82%) and O1 (18%) in the Eg line at 445 cm⁻¹. An element's sites are numbered in the structure's order.", "An imaginary frequency means that in r²SCAN the crystal would distort along that vibration. Moving the atoms along the vibration at 49i cm⁻¹ would lower the space group to Cm or C2, or further, depending on how its components are combined.", "An imaginary mode, Eu at 49i cm⁻¹, isn't Raman-active, and so isn't among the lines.", "Its harmonic spectrum, by frozen waves, has a mode of 52i cm⁻¹ at A, so the crystal may distort at 0 K, and all of this is for the undistorted structure."]}, "run_times": {"this_property": ["r²SCAN DFPT Γ-point phonons, permittivity and Born charges with their ground state (12 atoms, 75 k-points, further k-points of its own for the field's response): 20 s on 16 vCPUs (AMD EPYC).", "r²SCAN DFPT Raman tensors and χ⁽²⁾ with their ground state (12 atoms, 3×3×3 k-mesh, 48-point k-mesh for the density and further k-points of its own for the field's response): 17 s on 16 vCPUs (Intel Xeon).", "Together these used 9.9 vCPU-minutes."]}}